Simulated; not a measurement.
{"formula": "LaPtAl2", "space_group": "Cmcm", "property": "relaxed structure and formation energy", "method": {"name": "r²SCAN", "program": "dft", "known_error": "On alloys and other crystals with few anions or none in our tests, it missed measured formation enthalpies by 0.05 eV per atom and volumes by 1.5% on average. Its competing phases and elements may have used one too. Put on one zero, their energies agreed within 0.13 meV per atom in nine of ten, but about one magnetic run in fifty ended in another state."}, "notes": ["A learned potential took the relaxation's first steps, and DFT finished it. No distortion of lower symmetry was looked for, except any that an order of spins or orbitals brings, so the crystal may be unstable against one.", "The values with spin–orbit coupling rest on a further run, with no atom moved. All the others leave it out.", "The hull is built from a list of measured and predicted phases of these elements, in the same method. Most of those were relaxed by a learned potential and then loosely by DFT, which in a few left the potential's cell as it was.", "In our tests the cohesive energies of 22 transition metals missed by 0.4 eV per atom on average, and a compound carries its elements' errors in proportion.", "The states at the Fermi level are averaged over about 0.1 eV.", "The formation energy is relative to double hcp La, fcc Pt and fcc Al.", "Our list of phases has no other structure of this formula, so none was compared."], "structure": {"cell": {"a": 4.233, "b": 11.389, "c": 7.098}, "sites": [["La", "4c", 0, 0.0565, 0.25], ["Pt", "4c", 0, 0.7822, 0.25], ["Al", "8f", 0, 0.3305, 0.0583]], "relaxed_in": "r²SCAN", "before_relaxation": {"source": "a calculated one from the Alexandria database", "space_group": "Cmcm", "cell": {"a": 4.251, "b": 11.259, "c": 7.128}, "sites": [["La", "4c", 0, 0.0586, 0.25], ["Pt", "4c", 0, 0.7817, 0.25], ["Al", "8f", 0, 0.3359, 0.0575]]}}, "values": {"formation_energy_eV_per_atom": -1.019, "energy_above_hull_meV_per_atom": 0, "cohesive_energy_eV_per_atom": 5.22, "band_gap_eV": 0.0, "states_at_fermi_level_per_eV_per_atom": 0.41, "unenhanced_sommerfeld_coefficient_mJ_per_K2_per_mol_of_atoms": 0.96, "density_g_per_cm3": 7.53, "volume_Å3_per_atom": 21.39, "magnetic_order": "none", "formation_energy_with_spin_orbit_eV_per_atom": -1.018, "band_gap_with_spin_orbit_eV": 0.0, "states_at_fermi_level_with_spin_orbit_per_eV_per_atom": 0.39, "dimensions_of_bonding": 3, "is_polar": false, "nearest_neighbours_Å": {"Pt–Al": 2.54, "La–Pt": 3.12}, "neighbours": {"La": "3 Pt (1 at 3.12 and 2 at 3.33 Å), 10 Al (4 at 3.31, 2 at 3.40 and 4 at 3.60 Å) and 2 La at 3.77 Å", "Pt": "6 Al (2 at 2.54 and 4 at 2.58 Å) and 3 La (1 at 3.12 and 2 at 3.33 Å)", "Al": "3 Pt (1 at 2.54 and 2 at 2.58 Å), 3 Al (1 at 2.72 and 2 at 2.92 Å) and 5 La (2 at 3.31, 1 at 3.40 and 2 at 3.60 Å)"}, "lowest_mixture_of_other_formulas": [{"formula": "LaPtAl3", "space_group": "I4mm", "share_of_atoms": 0.625, "formation_energy_eV_per_atom": -0.922, "structure_is_from": "Alexandria"}, {"formula": "LaPtAl", "space_group": "Pnma", "share_of_atoms": 0.375, "formation_energy_eV_per_atom": -1.125, "structure_is_from": "the Materials Project"}], "energy_above_that_mixture_meV_per_atom": -21}, "notes_on_the_results": {"notes": ["The relaxed crystal is itself among the listed phases, one built by analogy.", "No lower state came from starting with parallel or opposed spins."]}, "run_times": {"relaxation_and_ground_state": ["The learned potential PET-MAD, first guess at the structure, which DFT may not use (8 atoms): 14 s on 4 vCPUs (AMD EPYC).", "r²SCAN single point, 7 runs (8 atoms): from 8 s (192 k-points, light settings) to 26 s (192 k-points, spin-polarised, light settings) on 4 vCPUs (AMD EPYC), summing to 1.9 min.", "r²SCAN single point, 4 runs (16 atoms, 96 k-points, spin-polarised, light settings): 10 to 22 s each on 16 vCPUs (AMD EPYC), summing to 60 s.", "r²SCAN relaxation, 2 runs (8 atoms): 10 s (240 k-points, 5 steps) and 15 s (540 k-points, 4 steps) on 16 vCPUs (AMD EPYC).", "r²SCAN single point with band energies (8 atoms, 300 k-points, bands at 244 k-points): 9 s on 16 vCPUs (AMD EPYC).", "r²SCAN single point with density of states (8 atoms, 108 k-points, 864-point k-mesh for the density of states): 19 s on 4 vCPUs (AMD EPYC).", "r²SCAN+SOC single point with density of states (8 atoms, 108 k-points, 864-point k-mesh for the density of states): 27 s on 16 vCPUs (AMD EPYC).", "Together these used 42 vCPU-minutes."]}}